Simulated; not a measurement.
{"formula": "Ba2RhPaO6", "space_group": "Fm-3m", "property": "electric field gradients and quadrupole couplings", "method": {"name": "r²SCAN", "program": "dft", "known_error": "In our tests on 74 crystals, 83 quadrupole couplings of various elements lay typically 10% from the measured ones, and within 25% four times in five, though small ones can be far off."}, "notes": ["The gradients are for atoms at rest. Vzz is the tensor's principal value of largest size. A coupling is the size of eQVzz/h, for the isotope's tabulated quadrupole moment Q (Stone, IAEA, INDC(NDS)-0833, 2021).", "Spin–orbit coupling is left out, which can move the gradients at and beside Pa. In our tests it moved some heavy elements' by next to nothing, and Bi's in Bi₂Se₃ by over half.", "The remaining notes are on the crystal's structure and ground state.", "Few compounds of Pa have been made, so a missing competing phase is likelier than usual.", "Where empty 5f levels set the gap, that in r²SCAN can be far narrower than a hybrid functional's, and we haven't tested it against measurement.", "With spin–orbit coupling a gap in r²SCAN is usually too narrow, so it needn't be nearer the real one than the gap without."], "values": {"sites": {"Ba": {"Vzz_1e21_V_per_m2": 0.0}, "Rh": {"Vzz_1e21_V_per_m2": 0.0}, "Pa": {"Vzz_1e21_V_per_m2": 0.0}, "O": {"Vzz_1e21_V_per_m2": 5.72, "asymmetry": 0.0, "Vzz_axis": "along ⟨100⟩ (along its bonds to Pa and Rh)", "isotope": "17O", "quadrupole_coupling_size_MHz": 3.54, "highest_NQR_line_MHz": 1.06}}}, "structure": {"cell": {"a": 8.407}, "sites": [["Ba", "8c", 0.25, 0.25, 0.25], ["Rh", "4a", 0, 0, 0], ["Pa", "4b", 0.5, 0.5, 0.5], ["O", "24e", 0.2436, 0, 0]], "relaxed_in": "r²SCAN", "starting_structure": "a calculated one from the Alexandria database"}, "ground_state": {"method": "r²SCAN", "program": "dft", "energy_above_hull_meV_per_atom": 0, "magnetic_order": "none"}, "notes_on_the_results": {"notes": ["Among the atoms of O, Vzz lies along 3 different directions.", "By Löwdin's projections, O's p orbital along the axis of Vzz holds 1.51 electrons, and the two across it 1.67 each on average. These counts move charge from anions to cations, so they compare only between sites with like neighbours, and to about 0.03 electron. In our tests an imbalance of under 0.2 electron followed the gradient poorly."]}, "run_times": {"this_property": ["r²SCAN single point with electric field gradients (10 atoms, 7×7×7 k-mesh): 6 s on 4 vCPUs (AMD EPYC).", "r²SCAN single point (10 atoms, 7×7×7 k-mesh): 5 s on 4 vCPUs (AMD EPYC).", "Together these used 44 vCPU-seconds."]}}